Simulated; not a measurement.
{"formula": "TiNi3", "space_group": "P6_3/mmc", "property": "orbital make-up of the electronic states", "method": {"name": "r²SCAN, with Löwdin's projections of the states", "program": "our DFT code", "known_error": "In our tests on 61 crystals, our DFT code and VASP agreed within 0.05 eV on a centre and 1 point on a share nine times in ten, but another choice of orbitals often changes a share by 10 to 60% of itself, and typically moves a centre by 0.1 eV, or by 0.3 for an early metal's d and 0.7 for a metal's p."}, "notes": ["Our DFT code projects the states on free atoms' orbitals, made orthogonal by Löwdin's method, and our own script averages over energy, so counts and shares are approximate.", "A shell's centre is the mean energy of the middle 80% of its filled states, over all its element's atoms, and its marks are the means around their 10% and 90% points. Its count includes its share of the bonds, so a formally empty shell has one too.", "Energies are from the Fermi level, and states are counted down to −12 eV, or −17 for Ti 3d. A shell may have gaps between its marks, so its centre is a mean and needn't be a level. Weight in a distant band can pull a mark far out, and the centre too.", "Densities of states are of both spins, and are converged to about 5%, except beside narrow peaks and in dips. Those at the Fermi level are averaged over about 0.1 eV, so beside a steep edge they take in its tail.", "The rest of the states lies in shells that aren't named, such as most elements' outer s, or in no orbital, as between the atoms. Most metals' empty p shells aren't projected on, so their neighbours' counts and shares take in part of that weight.", "The remaining notes are on the crystal's structure and ground state.", "A crystal with this formula and space group has been made, but this one began from another, predicted structure, and needn't have the same arrangement of atoms."], "structure": {"cell": {"a": 5.054, "c": 4.121}, "sites": [["Ti", "2c", "1/3", "2/3", 0.25], ["Ni", "6h", 0.8383, 0.6766, 0.25]], "relaxed_in": "r²SCAN", "starting_structure": "a calculated one from the Alexandria database"}, "values": {"filled_shells": {"Ti 3d": {"electrons_per_atom": 3.0, "centre_eV": -2.81, "lower_mark_eV": -4.7, "upper_mark_eV": -0.9}, "Ni 3d": {"electrons_per_atom": 8.8, "centre_eV": -2.33, "lower_mark_eV": -4.0, "upper_mark_eV": -0.9}}, "states_at_the_fermi_level_per_eV_per_atom": 0.28, "mean_states_per_eV_per_atom_in_ranges_from_the_fermi_level": {"−1.5 to 0 eV": 1.31, "−0.3 to 0 eV": 0.095, "0 to 0.3 eV": 0.47, "0 to 1.5 eV": 0.92}, "shares_at_the_fermi_level_percent": {"Ni 3d": 64, "Ti 3d": 15, "the rest": 21}, "states_at_the_fermi_level_per_eV_per_atom_of_its_element": {"Ti 3d": 0.16, "Ni 3d": 0.23}}, "ground_state": {"method": "r²SCAN", "program": "our DFT code", "energy_above_hull_meV_per_atom": 15, "magnetic_order": "none"}, "notes_on_the_results": {"notes": ["Within 1.5 eV of the Fermi level the density of states, per eV and atom and averaged over about 0.1 eV, is highest (2.68) at −1.40 eV. It stays above half of that from −2.68 to −1.02 eV, which reaches beyond those 1.5 eV. Within 1.5 eV of the Fermi level it is lowest (0.067) at −0.20 eV.", "The remaining notes are on the crystal's structure and ground state.", "The crystal lies 15 meV per atom above another structure of this formula, a measured one (COD 1010452) in space group P6_3/mmc too but with its atoms arranged differently."]}, "run_times": {"this_property": ["Our DFT code, r²SCAN single point with density of states (8 atoms, 576 k-points, 3,600-point k-mesh for the density of states): 41 s on 4 vCPUs (AMD EPYC)."]}}